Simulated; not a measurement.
{"formula": "Pb2V2O5(SeO3)2", "space_group": "P-1", "property": "relaxed structure and ground state", "method": {"name": "LAK", "program": "VASP 6.6.1", "in_general": "The crystal is relaxed with density functional theory in VASP, a plane-wave PAW code, using LAK, a meta-GGA functional, with spin. DFT starts from a learned potential's guess (PET-MAD or PET-OMat) where that lies near the starting structure, and from the starting structure too where the guess goes far. A few collinear magnetic orders are tried wherever a moment survives, and the relaxation keeps the starting symmetry unless such an order lowers it. All this is at 0 K, for perfectly ordered crystals, without zero-point energy, spin–orbit coupling, a Hubbard U or long-range dispersion forces. VASP gives the energies, forces and stresses, and our own optimiser moves the atoms and the cell, with the stress corrected for the finite cutoff.", "caveats": ["Spin–orbit coupling, which is left out, may narrow this gap. In our tests on 186 insulators with lead, pooled over methods from PBE and r²SCAN to hybrids and G₀W₀, it took 0.3 eV off the gap in the median, and up to 1.4."]}, "values": {"volume_Å3_per_atom": 14.6, "density_g_per_cm3": 5.69, "formation_energy_eV_per_atom": -1.767, "band_gap_eV": 2.73, "least_direct_gap_eV": 2.76, "magnetic_order": "none"}, "structure": {"cell": {"a": 6.925, "b": 7.263, "c": 10.006, "alpha": 96.71, "beta": 93.34, "gamma": 95.32}, "sites": [["Pb", "2i", 0.1276, 0.4459, 0.2527], ["Pb", "2i", 0.178, 0.1418, 0.8916], ["V", "2i", 0.3283, 0.9434, 0.251], ["V", "2i", 0.3364, 0.8381, 0.5516], ["Se", "2i", 0.3338, 0.6634, 0.9568], ["Se", "2i", 0.342, 0.4032, 0.6006], ["O", "2i", 0.1211, 0.7542, 0.9239], ["O", "2i", 0.1169, 0.7364, 0.5358], ["O", "2i", 0.1316, 0.7851, 0.2296], ["O", "2i", 0.2335, 0.3934, 0.746], ["O", "2i", 0.2553, 0.1217, 0.1811], ["O", "2i", 0.261, 0.4742, 0.037], ["O", "2i", 0.3307, 0.0204, 0.4346], ["O", "2i", 0.3686, 0.9751, 0.7059], ["O", "2i", 0.4451, 0.6989, 0.3732], ["O", "2i", 0.4471, 0.8193, 0.0927], ["O", "2i", 0.4567, 0.6301, 0.6267]], "relaxed_in": "LAK", "starting_structure": "a measured one from the Crystallography Open Database", "before_relaxation": {"space_group": "P-1", "cell": {"a": 6.832, "b": 7.181, "c": 9.857, "alpha": 96.03, "beta": 93.66, "gamma": 95.45}, "sites": [["Pb", "2i", 0.1366, 0.4492, 0.2531], ["Pb", "2i", 0.1778, 0.1435, 0.8967], ["V", "2i", 0.3343, 0.9421, 0.2479], ["V", "2i", 0.3427, 0.8411, 0.5517], ["Se", "2i", 0.3335, 0.6621, 0.953], ["Se", "2i", 0.3416, 0.403, 0.6021], ["O", "2i", 0.1173, 0.7511, 0.9223], ["O", "2i", 0.1202, 0.7345, 0.5298], ["O", "2i", 0.1332, 0.785, 0.2276], ["O", "2i", 0.2287, 0.3922, 0.7468], ["O", "2i", 0.2608, 0.1207, 0.175], ["O", "2i", 0.2685, 0.4733, 0.0389], ["O", "2i", 0.3345, 0.0283, 0.4327], ["O", "2i", 0.3615, 0.972, 0.7088], ["O", "2i", 0.4472, 0.7025, 0.3676], ["O", "2i", 0.451, 0.8193, 0.0872], ["O", "2i", 0.4632, 0.6279, 0.6275]]}}, "measured": ["Measured at an unlisted temperature: a = 6.832 Å, b = 7.181 Å, c = 9.857 Å, α = 96.03°, β = 93.66° and γ = 95.45° (Li et al., Inorganic Chemistry, 2010; COD 4315913). The relaxed volume is 4.0% larger. In the measured cell, the relaxed fractional coordinates put every atom within 0.08 Å of its measured place."], "notes_on_the_results": {"notes": ["Relaxed Pb₂V₂O₅(SeO₃)₂: space group P-1, 34 atoms in the primitive cell, 14.60 Å³ per atom, 5.69 g/cm³", "Neighbours: Pb1 has 6 O at 2.42 to 2.86 Å [2 more O at 3.12 to 3.18 Å]. Pb2 has 8 O at 2.48 to 2.95 Å [1 more O at 3.40 Å]. V1 and V2 have 6 O (5 at 1.62 to 2.16 and 1 at 2.42 to 2.44 Å) [VO₆ octahedron, uneven bonds, angles 71 to 108°]. Se1 and Se2 have 3 O at 1.68 to 1.76 Å [SeO₃ trigonal pyramid]. O1 has 1 Se at 1.70 Å and 3 Pb (1 at 2.60, 1 at 2.86 and 1 at 2.95 Å). O2 has 1 V at 1.62 Å. O3 has 1 V at 1.69 Å and 2 Pb at 2.50 and 2.53 Å. O4 has 1 Se at 1.68 Å and 2 Pb at 2.48 and 2.86 Å. O5 has 1 V at 1.65 Å and 2 Pb at 2.63 and 2.94 Å. O6 has 1 Se at 1.72 Å and 2 Pb at 2.42 and 2.67 Å. O7 has 3 V (1 at 1.85, 1 at 1.87 and 1 at 2.42 Å, the nearest two 118° apart). O8 has 2 V at 1.73 and 2.13 Å (108° apart) and 1 Pb at 2.59 Å. O9 has 1 Se at 1.73 Å, 2 V at 2.16 and 2.44 Å and 1 Pb at 2.84 Å. O10 has 1 Se at 1.76 Å, 1 V at 1.99 Å (Se–O–V 129°) and 1 Pb at 2.58 Å. O11 has 1 Se at 1.75 Å and 1 V at 1.99 Å (Se–O–V 121°). The shortest V–V distance is 3.14 Å, Pb–V 3.68 Å and Pb–Pb 3.97 Å.", "Formation energy: −1.767 eV per atom, from fcc Pb (space group Fm-3m), bcc V (space group Im-3m, antiferromagnetic in LAK, unlike the real metal), trigonal Se (space group P3_121) and O₂ molecules.", "Magnetism: no moments survive from a start with parallel spins.", "Band gap (LAK): 2.73 eV, indirect, from a point near k = (0.36, 0.14, −0.5) to a point near k = (−0.34, 0.38, 0.33). The least direct gap is 2.76 eV, at a point near k = (−0.52, 0.32, 0.42). Spin–orbit coupling, which is left out, may narrow this gap. In our tests on 186 insulators with lead, pooled over methods from PBE and r²SCAN to hybrids and G₀W₀, it took 0.3 eV off the gap in the median, and up to 1.4. Here k is in the reciprocal axes of the conventional cell."]}, "run_times": {"this_calculation": ["The learned potential PET-OMat, first guess at the structure, which DFT may not use (34 atoms): 12 s on 4 vCPUs (AMD EPYC).", "VASP, LAK single point (34 atoms, 12 k-points, spin-polarised, light settings): 22 min on 16 vCPUs (AMD EPYC).", "The learned potential PET-OMat, finite-difference Hessian to precondition DFT's relaxation, 3 runs (34 atoms): 16 to 18 s each on 4 vCPUs (AMD EPYC), summing to 52 s.", "VASP, LAK relaxation, 2 runs (34 atoms, 12 k-points): 25 min (6 steps) and 52 min (7 steps) on 16 vCPUs (AMD EPYC).", "VASP, LAK relaxation (34 atoms, 48 k-points, 3 steps): 29 min on 32 vCPUs (AMD EPYC).", "VASP, LAK single point with band energies (34 atoms, 24 k-points, bands at 164 k-points): 55 min on 16 vCPUs (Intel Xeon).", "Together these used 57 vCPU-hours."]}}